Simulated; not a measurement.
{"what": "Modifying a surface, as before an etch: added HF, on 4H-SiC(000-1), with one H on each top C atom", "coverage": "4 HF molecules in the cell, which is 4.1 per nm², or 1/3 for each (1×1) cell of the unreconstructed face", "series": "The coverage changes, through 1, 2, 3, 4 and 6 in the cell.", "method": "Plane-wave PAW DFT in our DFT code, with a smooth cutoff centred on 570 eV, a Γ-centred 3×3 mesh, a dipole correction, and Gaussian smearing of 0.02 eV, extrapolated to zero. Slabs and gases were relaxed in r²SCAN+rVV10. RPBE, rev-vdW-DF2 and HSE06 are single points on the r²SCAN+rVV10 structures and lattice, and of those only rev-vdW-DF2 has dispersion. The cell keeps the untreated lattice, so a modified layer can be strained. Energies have no zero-point, thermal or spin–orbit terms, and none is a barrier. Each slab's energy had a search for lower electronic states, spin-polarised ones included (a lighter one in HSE06). Each gas is the lowest of a few shapes, in each functional's own lowest spin, which needn't be the measured ground state.", "starting_surface": "C₄₈H₂₄Si₄₈, over 98.3 Å². The slab was cut from the bulk crystal, with 4 bilayers and an H-capped back. The lowest bilayer and its H are held. It ends on a hexagonally stacked bilayer, which is one of this polytype's two sorts of terrace.", "search": "Basin hopping with short anneals, on the learned potentials PET-MAD-XS and PET-MAD-S (1.6), which have no spin, tried 10,163 structures, with the added atoms on the surface, in its bonds and beneath it. From the lowest, 200 more were tried on another learned potential. The lowest structures at a neighbouring coverage (after a further search) and with other added elements were also tried here, first on a learned potential. The structure shown was missed by this coverage's own search, and found by a further search from a neighbouring coverage's lowest. The surface's own atoms could move, but none was added or lost. A structure didn't count if a molecule had come off (but for a hydride that hydrogen bonds hold), if two like added atoms had bonded, if one lay among the held atoms, or if it stood over 6 Å above the starting top. DFT calculated 20 of them and relaxed 8, with PET-MAD-S choosing the optimiser's steps. The lowest in this cell needn't be the real surface's form, nor one that it can reach.", "known_errors": "This kind's check against measurements passed for structures, and missed for energies and levels. In r²SCAN+rVV10, 25 bond lengths of adatoms on metals, Si and Ge were off by a mean 1.3% (0.03 Å), and the commonest site was right in all 30 layers, though for I on Ni(100) the lowest structure was a rebuilt one, and not the measured overlayer. It overbound H, O, Cl and I on metals by a mean 12% of the bond to the free atom (0.41 eV in 14 cases, against a mark of 8%), and by 28% in the four with a halogen. On those 14, rev-vdW-DF2 erred by 12% and RPBE by 5%. They take the lowest calculated coverage, which can be below the measured one. In r²SCAN+rVV10, eight changes of a work function, ionisation energy or electron affinity were off by a mean 38% (0.51 eV, against a mark of 25%), and 11 of 12 measured signs were right. The largest error was 87% (2.6 eV), for O on diamond, where the search found a rebuilt layer that the real surface needn't have. No binding energy was checked on a semiconductor. Against nine measured enthalpies of reactions among main-group gases, the bare electronic energies were off by a mean 2% (0.16 eV) in r²SCAN+rVV10, 8% in RPBE, 5% in rev-vdW-DF2 and 2% in HSE06. Against four of tungsten's fluorides, which also lack spin–orbit coupling, r²SCAN+rVV10 overbound by a mean 7% (0.9 eV). Removal energies haven't been checked against measurements, and aren't etch rates. They can jump by several eV between coverages, with how well the hole heals. Of about 1,600 whose remaining atoms another calculation also reached, a fifth were over 10% lower with the rest in its lowest known form. RPBE's removal energies can be far below the others'. In one test each on Si, TiN and HfO₂, relaxing the slabs in RPBE at its own volume raised them by 1, 5 and 19% (up to 0.65 eV), which closed under a fifth of that difference. A second search, twice as hard and from another seed, ended over 0.05 eV a cell above or below the first in 3 of 78 plain overlayers, and in 33 of 76 rebuilt layers. Those 33 differed by a median 3% of the mean reaction energy (0.04 eV), and four by over 10%. On the same structures and one k-point, VASP differed from our DFT code by a mean 0.7% in both 173 reaction energies (0.01 eV) and 100 removal energies (0.03 eV). Lower structures can still have been missed. A rebuilt layer's shift of levels depends on the structure that its search ended in, which all the methods share. In 76 such layers a second search moved it by a mean 22% (0.24 eV) in r²SCAN+rVV10, and by up to 2 eV, with a change of sign. It moved 78 plain overlayers' shifts by a mean 4%, and seven of those by 0.05 to 0.5 eV.", "lowest_structure_in_r²SCAN+rVV10": "Back bonds broken in the cell: 4. Added atoms that lie beneath a neighbour: 0. Atoms other than H, N, O, S and halogens that lie over 1.2 Å from the starting places that they best match: 2 Si (up to 3.4 Å; 1 lifted by over 1.5 Å, and at most 2.6). Still whole: 0 of the 4 HF.", "reaction_energies_eV (negative is downhill)": [{"reaction": "HF(g) → HF(surface, split or whole)", "mean_from_the_starting_surface": {"r²SCAN+rVV10": -1.24, "RPBE": -0.78, "rev-vdW-DF2": -1.08, "HSE06": -0.98}, "methods_on_its_sign": "they agree", "mean_from_3_to_4_in_the_cell": {"r²SCAN+rVV10": -0.93, "RPBE": -0.52, "rev-vdW-DF2": -0.8, "HSE06": -0.64}}], "taking_off_an_atom": {"about": "The energy to take one atom of the surface into the gas, alone or with ligands from within 5 Å. PET-MAD-S ranked up to 12 unlike atoms that have enough within that reach, mostly with only their own and the nearest others, and DFT relaxed what the easiest of those left behind. That had no further search, so each value is an upper bound on its reaction's energy in this cell. A lone atom was taken from a modified site. Bonds and moves are net changes, since a like atom can drop into the hole. Only these products were tried.", "from_this_surface": [{"leaves_as": "SiF₃(g)", "its_unpaired_electrons_in_r²SCAN+rVV10": 1, "energy_eV": {"r²SCAN+rVV10": 4.09, "RPBE": 3.16, "rev-vdW-DF2": 3.99, "HSE06": 3.82}, "methods_on_the_sign": "they agree", "bonds_cut": {"C–Si": 1}, "its_ligands": "It had 3 of its 3 ligands already.", "atoms_tried": 3, "largest_move_of_the_rest_Å": 1.26}], "from_the_starting_surface": [{"leaves_as": "Si(g)", "its_unpaired_electrons_in_r²SCAN+rVV10": 2, "energy_eV": {"r²SCAN+rVV10": 12.43, "RPBE": 11.65, "rev-vdW-DF2": 12.36, "HSE06": 12.65}, "methods_on_the_sign": "they agree", "bonds_cut": {"C–Si": 4}, "atoms_tried": 1, "largest_move_of_the_rest_Å": 0.59, "with_the_rest_in_its_lowest_known_form": {"about": "Another calculation reached a lower structure of the remaining atoms, by taking SiH₄ off the surface with added H (4 in the cell). Getting there from this one may take several hops, which weren't calculated.", "energy_eV": {"r²SCAN+rVV10": 11.87, "RPBE": 10.19, "rev-vdW-DF2": 10.94, "HSE06": 11.71}}}]}, "the_modified_layer": {"about": "All in r²SCAN+rVV10, as means over each group. For the surface's own atoms, two numbers are the values before and after the modification. Bonds are judged by distance. A back bond joins two of the starting surface's atoms, other than H and terminal groups, and counts as broken once it's 25% longer or another atom has gone into it. ICOHP (more negative for a stronger covalent bond, and not a bond energy) and the bond order ICOBI come from our DFT code's own, still provisional projection, and compare only between bonds of the same elements. Bader's charges are left out where their basins are in doubt. Löwdin's depend on the projection, and show only trends.", "added_atoms": [{"atoms": "4 F, bonded to 1 Si", "height_over_those_Å": 0.87, "Bader_charge_e": -0.87, "Löwdin_charge_e": -0.48, "F–Si": {"length_Å": 1.591, "ICOHP_eV": -8.82, "ICOBI": 0.67}}, {"atoms": "4 H, bonded to 1 C", "height_over_those_Å": 0.46, "Bader_charge_e": -0.02, "Löwdin_charge_e": 0.16, "H–C": {"length_Å": 1.084, "ICOHP_eV": -9.14, "ICOBI": 0.9}}], "lowest_and_highest_added_atom_over_the_starting_top_Å": [-2.62, 1.6], "mean_distance_to_the_nearest_like_added_atom_Å": {"F": 2.98, "H": 1.89}, "the_surface's_atoms": [{"atoms": "4 C, bonded to 1 H of the added atoms", "rise_Å": 0.08, "Bader_charge_e": [-2.54, -1.82], "change_of_Löwdin_charge_e": 0.09, "back_bonds_an_atom": {"before": 3.5, "kept": 2.5, "broken": 1.0}, "kept_back_bonds": {"to": "Si", "length_Å": [1.879, 1.867], "ICOHP_eV": [-7.23, -7.39], "ICOBI": [0.832, 0.841]}}, {"atoms": "1 Si, bonded to 1 F of the added atoms", "rise_Å": 1.27, "Bader_charge_e": [2.91, 3.03], "change_of_Löwdin_charge_e": 0.29, "back_bonds_an_atom": {"before": 4.0, "kept": 3.0, "broken": 1.0}, "kept_back_bonds": {"to": "C", "length_Å": [1.873, 1.871], "ICOHP_eV": [-7.27, -7.45], "ICOBI": [0.843, 0.839]}}, {"atoms": "1 lifted Si, bonded to 3 F of the added atoms", "rise_Å": 2.64, "Bader_charge_e": [2.91, 3.26], "change_of_Löwdin_charge_e": 0.76, "back_bonds_an_atom": {"before": 4.0, "kept": 1.0, "broken": 3.0}, "kept_back_bonds": {"to": "C", "length_Å": [1.873, 1.814], "ICOHP_eV": [-7.27, -8.05], "ICOBI": [0.843, 0.869]}}], "broken_back_bonds_in_the_cell": 4}, "levels_eV": {"about": "The edges are the highest filled and lowest empty levels on the mesh, from the vacuum over the top face. The whole slab's are often states of its untreated back, so the upper half's take only levels with a third or more of their weight above about the starting slab's middle, and can jump by 1 eV or more as a level crosses that share. They are a thin slab's, which may be surface states, and aren't the bulk's ionisation energy or electron affinity.", "edges": {"r²SCAN+rVV10": {"before": {"whole_slab": [-4.09, -1.16], "upper_half": [-4.09, -1.16]}, "after": {"whole_slab": [-5.38, -2.46], "upper_half": [-5.38, -2.46]}}, "HSE06": {"before": {"whole_slab": [-4.46, -0.96], "upper_half": [-4.46, -0.96]}, "after": {"whole_slab": [-5.8, -2.3], "upper_half": [-5.8, -2.3]}}}, "rise_of_the_vacuum_level_over_the_held_atoms'_potential": {"r²SCAN+rVV10": 1.28, "RPBE": 1.25, "rev-vdW-DF2": 1.24, "HSE06": 1.33}}, "other_structures": {"others_that_r²SCAN+rVV10_relaxed_to_within_0.01_to_0.2_eV_a_cell": 3}, "structure": {"about": "Relaxed in r²SCAN+rVV10, in Cartesian Å, and without its 60 deepest atoms.", "cell": [[10.652, 0.0, 0.0], [-5.326, 9.225, 0.0], [0.0, 0.0, 30.0]], "added": ["F 0.30 4.84 14.34", "F 0.55 7.34 14.30", "F -1.75 6.29 14.28", "F 4.65 4.55 13.92", "H 2.24 6.98 12.05", "H 2.50 5.39 11.44", "H 1.77 6.18 10.13", "H 4.41 4.62 10.12"], "others": ["Si -0.29 6.15 13.68", "H 2.23 4.54 12.93", "H 3.00 8.28 12.89", "H 5.59 6.56 12.84", "H 5.66 2.56 12.82", "H 2.67 1.50 12.74", "H 5.33 0.00 12.74", "H 0.01 3.05 12.74", "H 7.93 4.58 12.74", "H 0.03 0.02 12.73", "H -2.72 7.71 12.72", "H 8.01 1.57 12.72", "Si 4.54 4.54 12.31", "C 2.71 4.46 11.95", "C 2.78 7.90 11.88", "C -0.21 6.14 11.87", "C 5.36 6.18 11.83", "C 5.40 2.97 11.82", "H 0.86 6.11 11.69", "C 0.00 9.21 11.64", "C 2.67 1.51 11.64", "C 0.02 3.07 11.64", "C 7.96 4.60 11.64", "C 0.02 0.00 11.63", "C -2.70 7.69 11.62", "C 8.01 1.56 11.62", "Si 4.45 7.67 11.09", "Si 1.81 3.06 11.08", "Si -0.92 4.59 11.07", "Si -0.92 7.70 11.07", "Si 7.11 0.02 11.07", "Si 4.44 1.54 11.06", "Si 7.08 6.13 11.06", "Si 7.10 3.07 11.04", "Si -0.87 1.53 11.03", "Si -3.55 9.22 11.03", "C 4.44 7.68 9.18", "C 1.79 3.09 9.18", "C -0.89 4.62 9.18", "C -0.89 7.68 9.18", "C 1.78 9.22 9.17", "C 4.44 1.54 9.17", "C 7.09 6.15 9.17", "C 7.09 3.07 9.15", "C -0.88 1.54 9.15", "C 1.78 0.00 9.14", "C 1.77 6.16 9.04", "C 4.44 4.61 9.03", "Si 0.01 9.22 8.54", "Si 0.01 3.08 8.54", "Si 7.98 4.61 8.53", "Si -2.67 7.68 8.53", "Si 2.67 1.54 8.53", "Si 5.33 9.22 8.53", "Si 7.99 1.53 8.53", "Si -0.02 6.15 8.51", "Si 2.67 7.70 8.51", "Si 5.33 6.16 8.51", "Si 5.33 3.06 8.50", "Si 2.65 4.60 8.49"]}, "beyond_DFT": {"method": "The RPA is exact exchange and the random-phase approximation's correlation on PBEsol's orbitals, in our DFT code, as single points without spin on the r²SCAN+rVV10 structures, and rSE adds renormalised single excitations. The slabs have one shifted k-point, or 2×2 where that needed a large correction, and 10 Å or more of vacuum, and the response a cutoff of 200 eV, with our DFT code's own corrections for the mesh and that cutoff. A 2×2 mesh moved three such energies by at most 2%, and six with large corrections by 1 to 22% (about 0.02 eV at most). 400 eV moved three on Si(100) by about 1%. These values haven't been checked against measurements.", "k_mesh": "1×1", "reaction": "HF(g) → HF(surface, split or whole)", "mean_from_the_starting_surface_eV": {"RPA": -1.05, "RPA+rSE": -1.23}}, "run_times": ["r²SCAN+rVV10 relaxation of the starting surface in our DFT code, with other functionals' single points (120 atoms): 1,054 s on 16 vCPUs (Intel Xeon).", "r²SCAN+rVV10 relaxations of a gas in our DFT code, with other functionals' single points, 3 runs (1 to 4 atoms): 303 to 1,851 s each on 8 vCPUs (AMD EPYC).", "relaxations with the treatment undone, on the learned potential PET-MAD-S (1.6): 33 s on 16 vCPUs (Intel Xeon 6975P-C).", "r²SCAN+rVV10 relaxations of the surfaces that products leave behind, in our DFT code, with other functionals' single points, 2 runs (119 to 124 atoms): 972 to 2,658 s each on 16 vCPUs (Intel Xeon).", "HSE06 single points in our DFT code, from r²SCAN+rVV10's states, 2 runs (120 to 128 atoms): 54 to 62 s each on one H100.", "basin hopping on the learned potentials PET-MAD-XS and PET-MAD-S (1.6), 3 runs (128 atoms): 2,156 to 2,939 s each on 16 vCPUs (AMD EPYC, Intel Xeon).", "random changes to structures, with no calculation: 7 s on 4 vCPUs (AMD EPYC).", "relaxations with a learned potential, and not DFT, 4 runs (128 atoms): 1 to 27 s each on one shared H100.", "r²SCAN+rVV10 relaxations of a coverage's candidates in our DFT code, with other functionals' single points, 2 runs (128 atoms): 558 to 1,408 s each on 16 vCPUs (AMD EPYC).", "a look for atoms to remove, on the learned potential PET-MAD-S (1.6): 55 s on 16 vCPUs (AMD EPYC).", "the RPA on PBEsol's orbitals, in our DFT code, 2 runs (120 to 128 atoms): 36 to 38 s each on one H100.", "the RPA on PBEsol's orbitals, in our DFT code (2 atoms): 10 s on one H200."]}